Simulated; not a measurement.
{"material": "amorphous SiO₂/largely crystalline HfO₂ with an oxide layer of 75% Tc and 25% Ba", "family": "dipole layers between amorphous silica and largely crystalline hafnia", "design": {"dopant": "Tc", "codopant": "Ba", "share": 25}, "added_cations_1e14_per_cm2": {"Ba": 1.81, "Tc": 5.44}, "method": "Learned potentials made this structure. NEP89 quenched the two films, and PET-MAD relaxed them, and then, with every mass set to 25 u, melted the middle of the stack at 5000 K, held it at 3200 K for 4.5 ps, cooled it to 1400 K in 9 ps and then to 100 K, and relaxed it. r²SCAN at 500 eV (PAW, Γ point, dipole correction) then relaxed it for up to 12 steps, towards 0.12 eV/Å. Atoms tagged 0 stayed where the potentials put them, and those tagged 2 moved as one body. The undoped stacks' and crystalline oxides' values were calculated beforehand in the DFT code, with the same PAW files. A threshold shift is the vacuum step of a blank, which is the same stack with a layer of HfO₂, less this stack's. In trials with Tc alone, no chain of bonds joined the silica to the hafnia in 8 of 11 cells. The shift of such a cell is that of two separate faces with the oxide between them, and not of a bonded gate stack.", "check_against_measurements": "This method missed its check: for six elements, differences between mean shifts were 0.32 V off, where 0.25 was allowed and predicting no change gives 0.44. That supports a large change's direction, and not its size. The other quantities are unchecked. No measured shift was compared for Ba. No measured shift was compared for Tc.", "limits": "There is no silicon channel, gate metal or fixed charge, and the layer was put at the interface by hand. The potentials have no explicit long-range electrostatics. PET-MAD's energies favour large dipoles more than r²SCAN's do, so it probably exaggerates differences between layers. The slab's free faces can set its gap. The melt's height is fixed by an assumed volume for each oxide, which the added thickness mostly repeats.", "note": "This is one small glass. Its step scatters from glass to glass by 0.6 to 1.2 V, depending on the layer, so only the mean of many is a prediction. A state's shares are as the DFT code divides it among the atoms, and another division would give other shares.", "zero_of_the_shifts": "The blank only adds HfO₂ to HfO₂, which should shift nothing, yet its vacuum step lies 0.26 ± 0.05 V from that of the stack with no layer, for an unknown cause. So the zero of these shifts is unsure by about that much, and those from the blank were mostly more negative than the measured ones.", "r2SCAN": {"vacuum_step_hafnia_less_silica_eV": -0.323, "slab_gap_eV": 0.849, "highest_filled_state_shares": {"O": 0.95, "Si": 0.0, "Hf": 0.03, "Tc": 0.01, "Ba": 0.01}, "lowest_empty_state_shares": {"O": 0.47, "Si": 0.0, "Hf": 0.03, "Tc": 0.5, "Ba": 0.0}, "threshold_shift_V": -0.732, "largest_force_left_eV_per_angstrom": 0.557, "dopants": {"Ba": {"effective_coordination_number": 5.92, "oxygen_bond_angstrom": 2.714, "share_of_its_oxygens_on_Si": 0.14, "share_of_its_oxygens_on_Hf": 0.43}, "Tc": {"effective_coordination_number": 4.23, "oxygen_bond_angstrom": 1.742, "share_of_its_oxygens_on_Si": 0.0, "share_of_its_oxygens_on_Hf": 0.48}}, "Si_O_Si_bridges": 48, "oxygens_on_one_Si": 0, "O_O_bonds": 0}, "structure_from_the_learned_potentials": {"cell_angstrom": [10.5, 10.5, 32.0], "elements": "O Si O O O Si Si Si Si O O Si O O Si O O Si O O O Si O O O O O Si Si Si O O O O O Si O Si O Si O O O Si Si O O O Si Si O O Si O Si O O O O O O Si O O Si O O O O O O Si Hf O O Hf O Hf O Hf O O Hf O Hf O O O O O Hf Hf Hf O O Hf O O O Hf O Hf O Hf O O O O Hf Hf Hf Hf O Hf O O O Hf O O O O O Hf O Hf O O O O Hf O O O O Hf O O O O O Hf O O Tc O O O Tc O O Tc Ba O O O O O Tc Ba Tc O Tc O O O O O O O O O O O O", "tags": "0001011010000111101011011110001101000101110000011001111010000110010101112222112111222211111122212211222211112211122221122121221111122111212222111111111111111111111111111111111", "positions_angstrom": [[9.705, 2.914, 5.399], [5.353, 4.503, 6.81], [2.316, 9.972, 5.923], [6.136, 3.725, 10.731], [0.91, 6.389, 7.739], [9.2, 6.277, 11.946], [5.245, 10.465, 11.827], [0.956, 6.766, 6.14], [1.621, 7.062, 11.762], [6.154, 0.969, 8.005], [7.594, 1.298, 5.837], [10.492, 2.656, 8.549], [0.578, 3.699, 7.454], [7.64, 8.636, 10.398], [4.921, 2.672, 10.994], [1.543, 7.255, 10.146], [2.189, 10.106, 10.319], [9.18, 1.547, 6.175], [5.289, 10.111, 10.235], [6.654, 5.392, 6.43], [1.071, 3.683, 11.793], [2.268, 9.936, 11.941], [1.204, 1.643, 8.927], [0.98, 0.237, 12.549], [9.363, 3.638, 15.851], [5.598, 1.57, 12.003], [9.086, 4.63, 12.184], [7.882, 5.614, 7.436], [3.874, 9.891, 6.46], [2.011, 6.292, 8.925], [0.157, 6.776, 12.363], [6.395, 6.289, 10.067], [5.508, 2.968, 6.292], [2.596, 5.806, 12.069], [10.183, 0.298, 5.826], [0.75, 9.684, 6.389], [4.953, 0.424, 5.757], [7.731, 7.184, 9.7], [9.308, 1.839, 7.774], [2.404, 4.419, 11.248], [8.391, 5.849, 15.229], [3.668, 3.479, 11.593], [0.666, 5.363, 5.317], [6.073, 1.426, 6.439], [3.725, 6.947, 6.622], [9.153, 5.271, 6.591], [5.13, 4.514, 8.431], [2.246, 4.83, 9.66], [10.008, 3.425, 11.488], [10.303, 4.247, 6.132], [4.221, 5.457, 6.165], [9.875, 3.35, 9.877], [0.979, 0.089, 9.349], [10.142, 0.102, 10.291], [6.314, 4.758, 9.512], [3.804, 10.355, 8.024], [9.531, 1.997, 12.122], [2.442, 7.147, 5.686], [4.506, 8.368, 6.385], [0.769, 9.697, 8.022], [0.193, 8.203, 5.923], [7.741, 8.829, 12.03], [6.321, 9.471, 12.53], [7.91, 7.113, 8.086], [4.909, 0.551, 8.974], [2.18, 8.402, 12.41], [7.689, 4.542, 8.657], [4.391, 1.934, 9.658], [3.37, 6.848, 8.219], [3.742, 10.389, 12.422], [9.032, 6.445, 10.339], [10.0, 0.439, 11.88], [0.994, 6.483, 26.245], [0.986, 2.481, 24.676], [0.994, 5.006, 24.861], [4.492, 1.229, 26.257], [6.338, 8.671, 22.98], [3.534, 6.327, 18.911], [2.743, 5.333, 26.677], [2.745, 4.764, 21.467], [1.056, 3.617, 21.207], [5.487, 5.491, 15.094], [6.241, 3.892, 25.151], [6.244, 0.081, 26.683], [0.99, 1.226, 26.256], [7.99, 10.26, 24.862], [9.924, 7.548, 20.965], [1.455, 6.165, 22.044], [5.874, 9.391, 18.392], [9.396, 1.289, 21.517], [4.615, 2.34, 22.596], [0.725, 3.599, 18.958], [7.992, 6.482, 26.247], [4.488, 7.73, 24.669], [0.992, 10.261, 24.855], [10.443, 7.389, 18.974], [2.74, 2.523, 26.631], [7.987, 2.482, 24.671], [3.725, 6.769, 20.835], [10.078, 5.218, 21.734], [6.244, 7.772, 26.624], [7.991, 1.231, 26.255], [4.493, 10.257, 24.868], [2.742, 3.891, 25.155], [3.019, 3.762, 23.114], [9.151, 9.091, 15.614], [5.827, 5.544, 19.682], [6.345, 3.732, 23.035], [6.242, 9.144, 25.152], [9.741, 9.147, 25.141], [9.506, 0.771, 19.483], [1.092, 1.37, 21.838], [3.474, 0.28, 16.596], [4.492, 6.477, 26.252], [2.736, 7.775, 26.622], [9.734, 2.527, 26.633], [7.988, 7.732, 24.662], [8.225, 7.671, 22.552], [6.242, 1.204, 22.489], [9.743, 5.337, 26.675], [4.491, 5.006, 24.862], [4.868, 2.667, 16.202], [9.742, 7.778, 26.612], [0.8, 8.114, 22.513], [4.488, 2.478, 24.672], [2.74, 9.143, 25.147], [0.611, 4.656, 17.31], [9.561, 9.098, 23.065], [10.334, 5.335, 19.693], [1.951, 7.462, 18.704], [4.565, 7.856, 22.496], [9.743, 0.083, 26.673], [6.242, 5.331, 26.675], [9.715, 6.521, 23.225], [7.965, 5.784, 21.501], [7.923, 2.305, 22.553], [2.737, 0.08, 26.676], [9.452, 3.71, 22.954], [7.991, 5.01, 24.86], [0.994, 7.732, 24.658], [6.239, 2.523, 26.626], [9.74, 3.894, 25.156], [3.083, 1.35, 21.825], [2.808, 8.623, 23.018], [6.326, 9.513, 19.999], [0.548, 5.691, 14.852], [7.374, 3.447, 20.827], [2.455, 2.285, 14.937], [3.298, 1.976, 16.358], [3.241, 5.18, 16.769], [8.094, 7.315, 12.596], [6.346, 4.869, 21.183], [7.27, 3.519, 14.511], [8.238, 1.102, 14.963], [10.337, 9.449, 18.917], [7.3, 0.428, 20.11], [9.613, 6.707, 17.326], [4.771, 7.22, 17.355], [9.877, 5.322, 16.006], [2.512, 10.104, 19.094], [4.242, 6.297, 15.933], [5.636, 6.076, 22.359], [9.129, 0.191, 16.131], [7.33, 8.186, 20.446], [4.79, 9.418, 20.876], [8.334, 0.316, 17.701], [8.895, 9.896, 12.433], [0.98, 1.43, 19.843], [3.349, 7.236, 14.872], [2.681, 4.667, 19.395], [9.558, 2.56, 18.718], [2.402, 2.513, 17.768], [4.677, 3.807, 21.131], [0.23, 0.738, 16.265], [1.099, 9.926, 21.588]]}, "structure_after_r2SCAN": {"cell_angstrom": [10.5, 10.5, 32.0], "elements": "O Si O O O Si Si Si Si O O Si O O Si O O Si O O O Si O O O O O Si Si Si O O O O O Si O Si O Si O O O Si Si O O O Si Si O O Si O Si O O O O O O Si O O Si O O O O O O Si Hf O O Hf O Hf O Hf O O Hf O Hf O O O O O Hf Hf Hf O O Hf O O O Hf O Hf O Hf O O O O Hf Hf Hf Hf O Hf O O O Hf O O O O O Hf O Hf O O O O Hf O O O O Hf O O O O O Hf O O Tc O O O Tc O O Tc Ba O O O O O Tc Ba Tc O Tc O O O O O O O O O O O O", "tags": "0001011010000111101011011110001101000101110000011001111010000110010101112222112111222211111122212211222211112211122221122121221111122111212222111111111111111111111111111111111", "positions_angstrom": [[9.705, 2.914, 5.399], [5.353, 4.503, 6.81], [2.316, 9.972, 5.923], [6.16, 3.692, 10.709], [0.91, 6.389, 7.739], [9.221, 6.258, 11.944], [5.262, 10.433, 11.805], [0.956, 6.766, 6.14], [1.645, 7.037, 11.762], [6.154, 0.969, 8.005], [7.594, 1.298, 5.837], [10.492, 2.656, 8.549], [0.578, 3.699, 7.454], [7.66, 8.616, 10.399], [4.953, 2.649, 11.001], [1.53, 7.244, 10.144], [2.193, 10.086, 10.307], [9.18, 1.547, 6.175], [5.301, 10.084, 10.209], [6.654, 5.392, 6.43], [1.108, 3.67, 11.752], [2.289, 9.906, 11.929], [1.204, 1.643, 8.927], [1.006, 0.21, 12.548], [10.892, 3.361, 15.116], [5.632, 1.525, 11.967], [9.133, 4.608, 12.185], [7.882, 5.614, 7.436], [3.874, 9.891, 6.46], [2.011, 6.292, 8.925], [0.186, 6.72, 12.36], [6.4, 6.275, 10.069], [5.508, 2.968, 6.292], [2.653, 5.8, 12.012], [10.183, 0.298, 5.826], [0.75, 9.684, 6.389], [4.953, 0.424, 5.757], [7.737, 7.165, 9.703], [9.308, 1.839, 7.774], [2.445, 4.409, 11.216], [9.405, 5.348, 15.508], [3.694, 3.464, 11.568], [0.666, 5.363, 5.317], [6.073, 1.426, 6.439], [3.725, 6.947, 6.622], [9.153, 5.271, 6.591], [5.13, 4.514, 8.431], [2.254, 4.821, 9.63], [10.046, 3.422, 11.468], [10.303, 4.247, 6.132], [4.221, 5.457, 6.165], [9.871, 3.354, 9.865], [0.984, 0.087, 9.352], [10.154, 0.109, 10.3], [6.314, 4.745, 9.515], [3.804, 10.355, 8.024], [9.575, 1.997, 12.123], [2.442, 7.147, 5.686], [4.506, 8.368, 6.385], [0.769, 9.697, 8.022], [0.193, 8.203, 5.923], [7.758, 8.81, 12.026], [6.339, 9.449, 12.518], [7.91, 7.113, 8.086], [4.909, 0.551, 8.974], [2.196, 8.379, 12.407], [7.689, 4.542, 8.657], [4.392, 1.922, 9.664], [3.37, 6.848, 8.219], [3.761, 10.357, 12.394], [9.032, 6.417, 10.342], [10.026, 0.424, 11.896], [2.456, 5.859, 26.013], [2.448, 1.857, 24.445], [2.456, 4.382, 24.629], [5.954, 0.605, 26.025], [7.804, 8.028, 22.728], [4.99, 5.776, 18.71], [4.206, 4.709, 26.445], [4.16, 4.126, 21.181], [2.478, 3.015, 20.918], [6.49, 5.114, 14.42], [7.703, 3.268, 24.919], [7.706, -0.543, 26.451], [2.452, 0.602, 26.025], [9.452, 9.636, 24.631], [11.32, 6.973, 20.782], [2.899, 5.561, 21.753], [7.187, 8.682, 18.106], [10.795, 0.668, 21.237], [6.044, 1.738, 22.357], [2.035, 3.07, 18.654], [9.454, 5.858, 26.016], [5.95, 7.106, 24.437], [2.454, 9.637, 24.623], [11.908, 6.849, 18.807], [4.203, 1.899, 26.399], [9.449, 1.859, 24.439], [5.182, 6.17, 20.616], [11.52, 4.609, 21.516], [7.706, 7.148, 26.393], [9.453, 0.607, 26.023], [5.955, 9.633, 24.636], [4.204, 3.267, 24.923], [4.471, 3.2, 22.862], [10.292, 8.604, 15.054], [7.258, 4.924, 19.475], [7.795, 3.118, 22.788], [7.704, 8.52, 24.921], [11.203, 8.523, 24.909], [10.907, 0.18, 19.205], [2.502, 0.772, 21.553], [4.874, -0.086, 16.268], [5.954, 5.853, 26.02], [4.198, 7.151, 26.39], [11.196, 1.903, 26.401], [9.45, 7.108, 24.43], [9.712, 7.086, 22.327], [7.674, 0.608, 22.207], [11.205, 4.714, 26.443], [5.953, 4.382, 24.63], [6.092, 2.393, 16.069], [11.204, 7.154, 26.38], [2.277, 7.51, 22.292], [5.95, 1.855, 24.44], [4.202, 8.519, 24.915], [1.774, 4.153, 17.023], [11.033, 8.499, 22.842], [11.717, 4.763, 19.481], [3.419, 6.924, 18.514], [6.024, 7.234, 22.278], [11.205, -0.541, 26.441], [7.704, 4.707, 26.444], [11.18, 5.908, 23.01], [9.39, 5.164, 21.291], [9.362, 1.682, 22.323], [4.199, -0.543, 26.444], [10.91, 3.073, 22.7], [9.453, 4.386, 24.628], [2.456, 7.108, 24.426], [7.701, 1.9, 26.394], [11.202, 3.27, 24.924], [4.498, 0.816, 21.534], [4.275, 8.008, 22.782], [7.734, 8.862, 19.686], [1.565, 5.805, 14.704], [8.798, 2.815, 20.577], [3.811, 1.862, 14.588], [4.572, 1.591, 16.056], [4.168, 4.811, 15.911], [8.133, 7.307, 12.604], [7.793, 4.248, 20.97], [8.382, 3.133, 14.73], [9.57, 0.756, 14.871], [11.794, 8.896, 18.739], [8.674, -0.197, 19.766], [10.975, 6.323, 17.222], [6.096, 6.358, 17.025], [11.097, 4.976, 15.8], [3.917, 9.552, 18.788], [5.383, 5.902, 15.447], [7.04, 5.43, 22.134], [10.465, -0.402, 15.793], [8.736, 7.55, 20.144], [6.253, 8.81, 20.636], [9.782, -0.416, 17.41], [8.896, 9.896, 12.414], [2.362, 0.849, 19.563], [4.726, 7.232, 14.675], [4.096, 4.118, 19.056], [10.913, 1.97, 18.406], [3.581, 2.027, 17.425], [6.115, 3.189, 20.877], [1.604, 0.023, 15.9], [2.566, 9.331, 21.351]]}, "run_times": ["melt and quench of 2 cells with the learned potential PET-MAD, 64 runs (175 atoms): 2,248 to 10,662 s each on 4 vCPUs (AMD EPYC, Intel Xeon).", "r²SCAN relaxation, 127 runs (175 atoms): 218 to 2,602 s each on 16 vCPUs (AMD EPYC, Intel Xeon).", "HSE06 single point, 2 runs (175 atoms): 895 to 1,028 s each on 16 vCPUs (AMD EPYC)."]}